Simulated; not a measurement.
{"step": "Mo(PF3)6* → Mo(PF3)5* + PF3*", "face": "hexagonal MoSi₂(10-11)", "about": "Part of a network of reactions for the thermal atomic layer deposition of MoSi2 on itself. The slab was cut from the crystal at rev-vdW-DF2's lattice (a = 4.612, c = 6.600 Å), and is 6.8 Å thick, with its lowest 45% of atoms held and Si outermost. In rev-vdW-DF2 it had the lowest surface energy, by only 0.7%, of 24 endings of 6 low-index faces that aren't polar, each in its smallest cell, at chemical potentials midway between those of the film's equilibria with its two neighbouring solids. In rev-vdW-DF2's tests of this slab with Cl, CO and an adatom, a finer k-mesh than the energies' moved an energy of adsorption by up to 0.02 eV (1.5%), a wider cell (where the site was the same) by 0.02 eV (1.3%), and more held layers by 0.03 eV (2.0%), where the percentages are of those energies' mean size. The solid MoSi2 of a cycle's reactions is the usual form, against which this one's static energy is +0.028 eV an atom in rev-vdW-DF2. The film is taken to be this form of the crystal, though it may grow in another, or be amorphous.", "method": "Plane-wave PAW DFT in our DFT code. rev-vdW-DF2 made the structures and vibrations, from starts that learned potentials proposed, and r²SCAN+rVV10, optB88-vdW and RPBE are single points on those structures. optB88-vdW is close kin to rev-vdW-DF2, so their agreement shows little, and RPBE has no dispersion, so it binds large fragments too weakly. A star marks what is adsorbed. Each fragment is alone in its cell on a clean face, where a film that grows is crowded and rough. Energies are electronic, with no zero-point energy unless they say so. The slab is Mo30Si70, with its lowest 45 atoms held, in a cell of 1.78 nm² by 27.5 Å, with a dipole correction. Its k-mesh is 2×2 shifted for structures and 2×2 shifted for energies, which are extrapolated from a Gaussian smearing of 0.2 eV. Each energy had a search for lower electronic states. rev-vdW-DF2's also tested for a magnet, and the other methods have spin only where it found one. Wavenumbers are with the slab held still, so by the reduced mass the stretch of a bond to one of its atoms is too low, by up to about half where that atom is much the lighter. Reactants and products are each at their lowest found, and apart, from runs that aren't among those timed here. For a metal complex that any cycle doses, a whole silane, H2, O2, O3 and N2O, that is only among the forms in which it lands from the gas. Free molecules and solids were relaxed in rev-vdW-DF2 too, in cells and meshes of their own, and each method has one cutoff for them and the slab. Atoms count as bonded within 1.22 times the sum of their covalent radii plus 0.1 Å, and hollows of different stacking aren't told apart.", "search": "The learned potential PET-MAD began 18 scans and 40 guesses with the bonds half made, and refined the lowest, which it also tried at 24 other places. Another learned potential climbed from 32 copies of the lowest tops. DFT tried 3 of the lowest paths, and a lower one may exist. Moves between sites and conformers are taken to be faster than the step. One calculator jumped between all these structures, which is the likely cause of any warning on its trajectory's energy.", "known_errors": ["Against 15 barriers of small molecules on Ru, Rh, Ir and NiAl, derived from measurements (three are those of functionals that match molecular beams, one of them RPBE), the mean absolute error was 0.41 eV (46% of the mean size) in rev-vdW-DF2, 0.50 (55%) in r²SCAN+rVV10, 0.35 (39%) in optB88-vdW and 0.16 (18%) in RPBE. On average rev-vdW-DF2 put the 7 from the gas 0.56 eV (77%) too low, the 5 splittings on the surface 0.29 eV (31%) too low and the 3 recombinations 0.28 eV (22%) too high. In rev-vdW-DF2, 29 differences between them of over 0.2 eV (0.87 on average) were 58% off, and 86% had the right sign. So rev-vdW-DF2 missed our pass mark (0.2 eV and 25%, with differences under 50% off and 85% right in sign). RPBE met it. Trends between faces are barely tested. No measured case had a halogen, a precursor or a large ligand, or was on Mo or a silicide.", "In all 26 whole reactions that were checked against tabulated enthalpies (of metal halides, carbonyls and RuO₄), all four methods put the way from the gaseous precursor to the film too far uphill, by a mean 1.6 to 1.9 eV a molecule (47% to 57% of the mean size). Their spread doesn't show this error, and how it's shared among the steps is unknown.", "A random 162 steps were searched again on PET-MAD alone, about three times as hard and from another seed. In rev-vdW-DF2 its top was over 0.1 eV lower (about 14% of a typical barrier) in 24, and that much higher in 11. Only 10 of the lower ones were converged saddles that lead to the products, and those were at most 0.5 eV lower.", "As a test of the program alone, VASP made r²SCAN+rVV10 single points on the same structures for 1099 steps of smaller fragments without spin. Its barriers differed from our DFT code's by a mean 0.004 eV (0.6% of their mean size), and by at most 0.03."], "outcome": "The top is a saddle that was converged on DFT's forces, with a negative curvature along its mode. DFT relaxations from its two sides gave the structures before and after it. Those could stop at 0.05 eV/Å, so either may be a shelf and no true minimum.", "top_above_the_reactants_eV": {"rev-vdW-DF2": 1.36, "r²SCAN+rVV10": 1.49, "optB88-vdW": 1.27, "RPBE": 1.47, "range": "0.22 eV, 16% of their mean size (0.22 eV without RPBE)"}, "top_above_the_free_molecule_eV": {"rev-vdW-DF2": 0.86, "r²SCAN+rVV10": 0.87, "optB88-vdW": 0.55, "RPBE": 1.82, "range": "1.27 eV, 124% of their mean size (0.32 eV without RPBE)", "signs": "agree"}, "reaction_energy_eV": {"rev-vdW-DF2": -0.66, "r²SCAN+rVV10": -0.8, "optB88-vdW": -0.58, "RPBE": 0.53, "range": "1.33 eV, 207% of their mean size (0.22 eV without RPBE)", "signs": "differ, but only by RPBE's"}, "rates": {"about": "By transition-state theory, at kT/h over the highest in free energy of the top and the two sides, with no tunnelling, diffusion or count of equivalent paths. Where two fragments meet, a constant is per site, and is to be multiplied by both coverages. The adsorbate's atoms vibrate harmonically on a rigid slab, with imaginary modes and those under 50 cm⁻¹ raised to that, which understates the entropy of what is loosely bound.", "°C": [200, 300, 400], "forward": {"rev-vdW-DF2_zero_point_change_to_the_top_eV": -0.05, "rev-vdW-DF2_prefactor_over_the_top_at_300_°C_per_s": "1.9e+13", "log10_rate_constant_per_s": {"rev-vdW-DF2": [-0.7, 1.7, 3.5], "r²SCAN+rVV10": [-2.1, 0.6, 2.5], "optB88-vdW": [0.2, 2.5, 4.1], "RPBE": [-1.9, 0.8, 2.7], "range": [2.3, 1.9, 1.6], "range_without_RPBE": [2.3, 1.9, 1.6]}}, "backward": {"rev-vdW-DF2_zero_point_change_to_the_top_eV": -0.03, "rev-vdW-DF2_prefactor_over_the_top_at_300_°C_per_s": "1.7e+14", "log10_rate_constant_per_s": {"rev-vdW-DF2": [-7.0, -3.2, -0.6], "r²SCAN+rVV10": [-9.8, -5.5, -2.6], "optB88-vdW": [-5.2, -1.8, 0.6], "RPBE": [4.6, 6.3, 7.5], "range": [14.4, 11.8, 10.1], "range_without_RPBE": [4.6, 3.7, 3.2]}}, "from_the_gas": {"about": "Of an ideal gas that is trapped at every collision, and then either leaves or takes this step, on 15 sites a nm².", "collisions_per_site_and_s_at_10_Pa": [3200.0, 2900.0, 2700.0], "log10_chance_per_collision": {"rev-vdW-DF2": [-13.9, -12.1, -10.9], "r²SCAN+rVV10": [-14.0, -12.2, -10.9], "optB88-vdW": [-10.7, -9.4, -8.6], "RPBE": [-24.1, -20.5, -18.0], "range": [13.4, 11.1, 9.4], "range_without_RPBE": [3.3, 2.8, 2.3]}}}, "in_rev-vdW-DF2": {"apart": {"Mo(PF3)6*": "no bond to the slab", "Mo(PF3)5*": "Mo to 1 Si", "PF3*": "P to 1 Mo"}, "along_the_path": {"before": {"eV_against_the_top_on_the_structures_mesh": -1.35, "parting_Mo1–P19_Å": 2.38, "bonded": "no bond to the slab"}, "top": {"eV_against_the_top_on_the_structures_mesh": 0.0, "parting_Mo1–P19_Å": 3.77, "bonded": "no bond to the slab"}, "after": {"eV_against_the_top_on_the_structures_mesh": -1.21, "parting_Mo1–P19_Å": 6.52, "bonded": "Mo to 1 Si"}}, "at_the_top": {"bonds_to_the_slab_Å": "none, and the nearest contact is 3.32 Å", "own_bonds_Å": {"Mo1–P3": 2.25, "F2–P3": 1.59, "P3–F4": 1.58, "P3–F5": 1.58, "Mo1–P7": 2.37, "F6–P7": 1.58, "P7–F8": 1.59, "P7–F9": 1.57, "Mo1–P11": 2.36, "F10–P11": 1.58, "P11–F12": 1.59, "P11–F13": 1.58, "Mo1–P15": 2.36, "F14–P15": 1.59, "P15–F16": 1.58, "P15–F17": 1.58, "F18–P19": 1.59, "P19–F20": 1.59, "P19–F21": 1.59, "Mo1–P23": 2.37, "F22–P23": 1.58, "P23–F24": 1.59, "P23–F25": 1.57}, "bader_charge_e": -0.2, "bader_charges_e": {"Mo1": 0.63, "F2": -0.79, "P3": 2.22, "F4": -0.79, "F5": -0.79, "F6": -0.79, "P7": 2.24, "F8": -0.8, "F9": -0.79, "F10": -0.81, "P11": 2.22, "F12": -0.81, "F13": -0.79, "F14": -0.82, "P15": 2.21, "F16": -0.81, "F17": -0.79, "F18": -0.8, "P19": 2.35, "F20": -0.8, "F21": -0.79, "F22": -0.79, "P23": 2.24, "F24": -0.79, "F25": -0.79}, "work_function_eV": {"clean": 5.08, "with_it": 5.48}, "largest_move_of_a_slab_atom_Å": 0.02, "wavenumbers_cm-1": "37i 1i 10 14 20 23 28 30 34 42 44 45 51 55 62 70 73 75 79 83 85 87 96 100 166 167 168 189 195 196 197 205 210 217 221 224 307 309 318 323 331 338 346 346 357 361 364 370 388 389 400 449 465 469 480 489 513 767 768 777 789 792 795 801 803 805 810 814 814 824 827 837 850 857 897", "structure_Å": "Mo1 0.00 0.00 4.37; F2 -2.39 -1.80 5.81; P3 -1.11 -0.91 6.10; F4 -0.39 -1.92 7.08; F5 -1.77 0.00 7.22; F6 2.25 -2.22 5.68; P7 2.06 -0.70 5.31; F8 3.39 -0.53 4.47; F9 2.58 -0.09 6.67; F10 -2.94 -0.23 2.53; P11 -2.07 0.69 3.48; F12 -2.14 2.02 2.61; F13 -3.23 1.05 4.49; F14 1.11 -2.61 2.40; P15 -0.08 -2.12 3.34; F16 -1.28 -2.57 2.42; F17 -0.10 -3.39 4.29; F18 2.73 3.68 2.64; P19 2.82 2.17 3.14; F20 4.24 1.82 2.53; F21 3.30 2.47 4.62; F22 -1.34 2.67 6.04; P23 0.02 2.08 5.50; F24 0.50 3.38 4.72; F25 0.87 2.28 6.81"}}, "notes": ["Mo(PF3)6* is taken as it lands from the gas, with no full bond from its Mo to the slab. A form with one may be much lower, and may be the one in which it lands on another face.", "Whatever has over nine atoms other than H is in a wider cell than the rest. Each energy is taken against its own cell's clean slab.", "In RPBE the reactant lies above the free molecule at this structure, so that method's rates here mean little."], "run_times": ["a search for a fragment's poses with the learned potential PET-MAD (125 atoms): 1,275 s on 16 vCPUs (AMD EPYC).", "a search for a step's saddles with the learned potential PET-MAD (125 atoms): 1,174 s on 16 vCPUs (AMD EPYC).", "rev-vdW-DF2 search for a saddle and its ends in our DFT code, with the learned potential PET-MAD choosing the steps, 2 runs (125 atoms): 516 to 3,863 s each on 16 vCPUs (Intel Xeon).", "rev-vdW-DF2 relaxation of a slab in our DFT code (100 atoms): 159 s on 16 vCPUs (Intel Xeon).", "rev-vdW-DF2 single point on a slab in our DFT code, with a search for lower electronic states, 3 runs (100 to 125 atoms): 29 to 235 s each on 16 vCPUs (AMD EPYC, Intel Xeon).", "r²SCAN+rVV10 single point on a slab in our DFT code, with a search for lower electronic states, 2 runs (100 to 125 atoms): 125 to 609 s each on 16 vCPUs (Intel Xeon).", "optB88-vdW single point on a slab in our DFT code, with a search for lower electronic states, 2 runs (100 to 125 atoms): 38 to 57 s each on 16 vCPUs (AMD EPYC).", "RPBE single point on a slab in our DFT code, with a search for lower electronic states, 2 runs (100 to 125 atoms): 56 to 104 s each on 16 vCPUs (Intel Xeon).", "searches for saddles and their ends with a learned potential, and not DFT (125 atoms): 48 s on one shared H100.", "rev-vdW-DF2 force constants of an adsorbate by finite differences in our DFT code, 5 runs (125 atoms): 592 to 1,000 s each on 16 vCPUs (AMD EPYC)."]}